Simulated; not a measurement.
{"formula": "Hf2NbCu", "space_group": "P4/mmm", "property": "orbital make-up of the electronic states", "method": {"name": "r²SCAN, with Löwdin's projections of the states", "program": "our DFT code", "known_error": "In our tests on 61 crystals, our DFT code and VASP agreed within 0.05 eV on a centre and 1 point on a share nine times in ten, but another choice of orbitals often changes a share by 10 to 60% of itself, and typically moves a centre by 0.1 eV, or by 0.3 for an early metal's d and 0.7 for a metal's p."}, "notes": ["Our DFT code projects the states on free atoms' orbitals, made orthogonal by Löwdin's method, and our own script averages over energy, so counts and shares are approximate.", "A shell's centre is the mean energy of the middle 80% of its filled states, over all its element's atoms, and its marks are the means around their 10% and 90% points. Its count includes its share of the bonds, so a formally empty shell has one too.", "Energies are from the Fermi level, and states are counted down to −12 eV, or −17 for Hf 5d and Nb 4d. A shell may have gaps between its marks, so its centre is a mean and needn't be a level. Weight in a distant band can pull a mark far out, and the centre too.", "Densities of states are of both spins, and are converged to about 5%, except beside narrow peaks and in dips. Those at the Fermi level are averaged over about 0.1 eV, so beside a steep edge they take in its tail.", "The rest of the states lies in shells that aren't named, such as most elements' outer s, or in no orbital, as between the atoms. Most metals' empty p shells aren't projected on, so their neighbours' counts and shares take in part of that weight.", "These states are calculated without spin–orbit coupling, which would split Hf 5d."], "structure": {"cell": {"a": 3.327, "c": 6.627}, "sites": [["Hf", "2g", 0, 0, 0.2575], ["Nb", "1c", 0.5, 0.5, 0], ["Cu", "1d", 0.5, 0.5, 0.5]], "relaxed_in": "r²SCAN", "starting_structure": "a calculated one from the Alexandria database"}, "values": {"filled_shells": {"Hf 5d": {"electrons_per_atom": 3.1, "centre_eV": -1.81, "lower_mark_eV": -4.1, "upper_mark_eV": -0.3}, "Nb 4d": {"electrons_per_atom": 4.4, "centre_eV": -1.5, "lower_mark_eV": -3.3, "upper_mark_eV": -0.3}, "Cu 3d": {"electrons_per_atom": 9.6, "centre_eV": -3.48, "lower_mark_eV": -4.0, "upper_mark_eV": -2.5}}, "states_at_the_fermi_level_per_eV_per_atom": 1.05, "mean_states_per_eV_per_atom_in_ranges_from_the_fermi_level": {"−1.5 to 0 eV": 1.02, "−0.3 to 0 eV": 1.24, "0 to 0.3 eV": 1.03, "0 to 1.5 eV": 0.71}, "shares_at_the_fermi_level_percent": {"Hf 5d": 51, "Nb 4d": 30, "Cu 3d": 4, "the rest": 16}, "states_at_the_fermi_level_per_eV_per_atom_of_its_element": {"Hf 5d": 1.06, "Nb 4d": 1.24, "Cu 3d": 0.17}}, "ground_state": {"method": "r²SCAN", "program": "our DFT code", "energy_above_hull_meV_per_atom": 107, "magnetic_order": "none"}, "notes_on_the_results": {"notes": ["Within 1.5 eV of the Fermi level the density of states, per eV and atom and averaged over about 0.1 eV, is highest (1.37) at −0.25 eV. It stays above half of that from −2.68 to +0.93 eV, which reaches beyond those 1.5 eV. Within 1.5 eV of the Fermi level it is lowest (0.20) at +1.25 eV."]}, "run_times": {"this_property": ["Our DFT code, r²SCAN single point with density of states (4 atoms, 726 k-points, 4,000-point k-mesh for the density of states): 31 s on 4 vCPUs (AMD EPYC)."]}}